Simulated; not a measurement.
{"formula": "IrCu4Zn5", "space_group": "P4/mmm", "property": "Bader charges", "method": {"name": "r²SCAN, with Bader's analysis of the density", "program": "our DFT code", "known_error": "In our tests on over 100 crystals, our DFT code's and VASP's mean charges of an element differed by 0.01 e in the median, and by about 0.3 e at most, in perchlorates, where our DFT code's match a calculation with all the electrons."}, "notes": ["Sites are numbered by element in the order of the structure's list, and are given only where an element's atoms differ by 0.05 e or more.", "A Bader charge is not an oxidation state: in a salt it's usually smaller, and in an alloy it also counts how the atoms share the space.", "Our own script averages the atoms' charges, and gives any maximum of the density on a bond between two like atoms of a non-metal or metalloid to those atoms.", "Electrons between the atoms, as in an electride, count as an atom's unless the density has a maximum there.", "The values leave out spin–orbit coupling."], "values": {"mean_charges_e": {"Ir": -0.78, "Cu": -0.14, "Zn": 0.27}, "charges_of_unlike_sites_e": {"Cu1": -0.11, "Cu2": -0.17, "Zn1": 0.17, "Zn2": 0.42, "Zn3": 0.17}, "mean_basin_volumes_Å3": {"Ir": 17.9, "Cu": 12.6, "Zn": 11.7}}, "structure": {"cell": {"a": 2.988, "c": 14.204}, "sites": [["Ir", "1a", 0, 0, 0], ["Cu", "2g", 0, 0, 0.204], ["Cu", "2g", 0, 0, 0.401], ["Zn", "1d", 0.5, 0.5, 0.5], ["Zn", "2h", 0.5, 0.5, 0.1049], ["Zn", "2h", 0.5, 0.5, 0.3034]], "relaxed_in": "r²SCAN", "starting_structure": "a calculated one from the Alexandria database"}, "ground_state": {"method": "r²SCAN", "program": "our DFT code", "energy_above_hull_meV_per_atom": 37, "magnetic_order": "none"}, "run_times": {"this_property": ["Our DFT code, r²SCAN single point with Bader charges (10 atoms, 676 k-points): 43 s on 4 vCPUs (AMD EPYC)."]}}